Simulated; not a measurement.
{"formula": "Ti2MnIr2AgGa2", "space_group": "P-4m2", "property": "magnetocrystalline anisotropy and orbital moments", "method": {"name": "r²SCAN with spin–orbit coupling, in the projected form, by second variation, summed by tetrahedra", "program": "dft", "known_error": "On 20 ferromagnetic metals in our tests, given their measured structures and orders, it had the measured easy direction for 16 and the anisotropy constant within a factor of two for 10, but another order can reverse its sign. r²SCAN has no unique form for spins that can tilt. On 60 random magnets with small cells, in the DFT code but with smearing, older PAW data and coarser k-meshes, the spin–orbit part in its multicollinear form, which we trust less, differed from the projected form's by a median of 21%, and had the other sign for 6. In the projected form, second variation came within 10% of self-consistent runs for 56 of the 58 of those that had both."}, "notes": ["With so heavy an element, second variation can be a third off a self-consistent result.", "The anisotropy is for 0 K, and includes the dipolar energy. We haven't tested the orbital moments against measurements.", "The remaining notes are on the crystal's structure and ground state.", "r²SCAN can give a metal moments that are too large, or that the real one lacks, and can choose the wrong order."], "structure": {"cell": {"a": 4.433, "c": 6.001}, "sites": [["Ti", "2g", 0, 0.5, 0.2439], ["Mn", "1a", 0, 0, 0], ["Ir", "1b", 0.5, 0.5, 0], ["Ir", "1d", 0, 0, 0.5], ["Ag", "1c", 0.5, 0.5, 0.5], ["Ga", "2g", 0, 0.5, 0.755]], "relaxed_in": "r²SCAN", "starting_structure": "a calculated one from the Open Quantum Materials Database"}, "values": {"anisotropy_constant_MJ_per_m3": -0.42, "anisotropy_energy_meV_per_magnetic_atom": -0.31, "easy_plane_at_right_angles_to": "c", "direction_is_clear_of_the_k_point_error": true, "orbital_moments_μB": {"spins along c": {"Mn": 0.025}, "spins along a": {"Mn": 0.034}}}, "ground_state": {"method": "r²SCAN", "program": "dft", "energy_above_hull_meV_per_atom": 130, "magnetic_order": "antiferromagnetic"}, "notes_on_the_results": {"notes": ["In the calculated order, spins are opposed in all of the Mn–Mn pairs at 4.43 Å and in all at 6.00 Å. The real crystal's pattern can be another.", "Spin–orbit coupling is added to the collinear state by second variation. In r²SCAN the spin moments within atomic spheres are Mn ±3.51 μB.", "The spins lie in the plane at right angles to c. Along c they cost 0.312 meV per magnetic atom more, so K = −0.42 MJ/m³, to within about 0.04 from the k-points and how they are summed.", "In meV per magnetic atom, the energy along a less that along c is made of −0.274 from spin–orbit coupling in second variation with smearing, −0.049 from removing the smearing and +0.011 from the dipolar fields between the atoms (without a sample's shape). Half the change in each element's spin–orbit energy is Ti −0.005, Mn +0.031, Ir −0.190, Ag −0.045, Ga −0.050. That splits what two elements cause together equally between them, and would add up to the first part if second order were exact.", "Orbital moments are means over a site's atoms, projected on orthogonalised (Löwdin) atomic orbitals, in second variation, and positive where parallel to the atom's spin.", "The dipolar part is summed over the spin density of the run without spin–orbit coupling. It leaves out each atom's field on itself, taking an atom to be all the points that lie nearest to it. With touching spheres as the atoms, it would be +0.012 meV per magnetic atom, in place of +0.011.", "In its projected form, r²SCAN sees the spin density only along the direction that is being tested, so a tilt of the spins away from that direction has no exchange field.", "The finest k-mesh has 1,728 points. The directions' energies are summed on it by tetrahedra, which have no smearing but converge more slowly with the k-mesh. The density, the spin and orbital moments and the elements' shares have a Gaussian smearing of 0.1 eV. The PAW data and the cutoff, of 627 eV, are the defaults of the DFT code."]}, "run_times": {"this_property": ["r²SCAN single point (16 atoms, 6×6×6 k-mesh, spin-polarised): 36 s on 8 vCPUs (Intel Xeon).", "NumPy and SciPy, dipolar sum over the spin density: 6 s on 8 vCPUs (Intel Xeon).", "r²SCAN single point with force-theorem magnetic anisotropy, continued from the converged state (16 atoms, 6×6×6 k-mesh, 12×12×12 k-mesh for the non-self-consistent bands, spin-polarised): 6.5 min on 8 vCPUs (Intel Xeon).", "Together these used 58 vCPU-minutes."]}}